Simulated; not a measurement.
{"formula": "Na3Ba7Pt2", "space_group": "Cmmm", "property": "electric field gradients and quadrupole couplings", "method": {"name": "r²SCAN", "program": "dft", "known_error": "In our tests on 74 crystals, 83 quadrupole couplings of various elements lay typically 10% from the measured ones, and within 25% four times in five, though small ones can be far off."}, "notes": ["Spin–orbit coupling is left out, which can move the gradients at and beside Pt. In our tests it moved some heavy elements' by next to nothing, and Bi's in Bi₂Se₃ by over half."], "caution": "Some of these results are doubtful; see the notes after them.", "structure": {"cell": {"a": 6.277, "b": 31.011, "c": 6.268}, "sites": [["Na", "2a", 0, 0, 0], ["Na", "4i", 0, 0.2047, 0], ["Ba", "2c", 0.5, 0, 0.5], ["Ba", "4i", 0, 0.3993, 0], ["Ba", "4j", 0, 0.1025, 0.5], ["Ba", "4j", 0, 0.2997, 0.5], ["Pt", "4j", 0, 0.3982, 0.5]], "relaxed_in": "r²SCAN", "starting_structure": "a calculated one from the Alexandria database"}, "values": {"sites": null}, "ground_state": {"method": "r²SCAN", "program": "dft", "energy_above_hull_meV_per_atom": 9, "magnetic_order": "none"}, "notes_on_the_results": {"notes": ["The gradients are for atoms at rest. Vzz is the tensor's principal value of largest size, in 10²¹ V/m², and η its asymmetry. A site's number counts its element's sites in the structure's order. None is given as a value, since a gradient at Pt didn't settle.", "The gradient at Pt didn't settle, since its Vzz of about +1.70 changes by 0.47 on a coarser mesh of k-points.", "Vzz at other sites: Na1 −0.02, Na2 −0.02, Ba1 −8.13, Ba2 −10.0, Ba3 −8.83, Ba4 −3.20 (with η = 0.90, so of unsure sign).", "At another element's site that isn't called unsure, a coarser mesh of k-points may change the gradient by up to a quarter, or by 0.04 × 10²¹ V/m² where it is small."]}, "run_times": {"this_property": ["r²SCAN single point with electric field gradients, 2 runs (12 atoms, 800 eV cutoff): 58 s (280 k-points) and 60 s (144 k-points) on 16 vCPUs (Intel Xeon)."]}}